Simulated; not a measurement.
{"material": "amorphous SiO₂/largely crystalline HfO₂ with an oxide layer of Ra, at 3.6×10¹⁴ cations/cm²", "family": "thinner and thicker dipole layers between amorphous silica and largely crystalline hafnia", "design": {"dopant": "Ra", "codopant": null, "share": 50, "cations": 4}, "added_cations_1e14_per_cm2": {"Ra": 3.63}, "method": "Learned potentials made this structure. NEP89 quenched the two films, and PET-MAD relaxed them, and then, with every mass set to 25 u, melted the middle of the stack at 5000 K, held it at 3200 K for 4.5 ps, cooled it to 1400 K in 9 ps and then to 100 K, and relaxed it. r²SCAN at 500 eV (PAW, Γ point, dipole correction) then relaxed it for up to 12 steps, towards 0.12 eV/Å. Atoms tagged 0 stayed where the potentials put them, and those tagged 2 moved as one body. The undoped stacks' and crystalline oxides' values were calculated beforehand in the DFT code, with the same PAW files. A threshold shift is the vacuum step of a blank, which is the same stack with a layer of HfO₂, less this stack's. The blank's layer has as many cations as this one. What HSE06 adds to the blank is taken from a blank with eight. No cell was tested for whether bonds still join the silica to the hafnia.", "check_against_measurements": "At this dose the method failed its check. With La, Al and Y, mean shifts from the blank were 0.165 V off, where predicting no shift gives 0.166, though the three came out in the measured order. From the stack with no layer, which wasn't the check's zero, they were 0.05 V off. The measured values were interpolated or scaled from other doses, and the other elements and quantities are unchecked at this one. No measured shift was compared for Ra.", "limits": "There is no silicon channel, gate metal or fixed charge, and the layer was put at the interface by hand. The potentials have no explicit long-range electrostatics. PET-MAD's energies favour large dipoles more than r²SCAN's do, so it probably exaggerates differences between layers. The slab's free faces can set its gap. The melt's height is fixed by an assumed volume for each oxide, which the added thickness mostly repeats.", "note": "This is one small glass. Its step scatters from glass to glass by 0.6 to 1.2 V, depending on the layer, so only the mean of many is a prediction. A state's shares are as the DFT code divides it among the atoms, and another division would give other shares.", "zero_of_the_shifts": "The blank only adds HfO₂ to HfO₂, which should shift nothing, yet its vacuum step lies 0.21 ± 0.05 V from that of the stack with no layer, for an unknown cause. So the zero of these shifts is unsure by about that much, and those from the blank were mostly more negative than the measured ones.", "threshold_shift_of_all_cells_V": {"mean": -0.875, "standard_error": 0.082, "cells": 128, "mean_from_the_stack_with_no_layer": -0.662}, "r2SCAN": {"vacuum_step_hafnia_less_silica_eV": 0.37, "slab_gap_eV": 3.714, "highest_filled_state_shares": {"O": 0.95, "Si": 0.0, "Hf": 0.05, "Ra": 0.0}, "lowest_empty_state_shares": {"O": 0.68, "Si": 0.28, "Hf": 0.01, "Ra": 0.03}, "threshold_shift_V": -1.713, "largest_force_left_eV_per_angstrom": 0.108, "dopants": {"Ra": {"effective_coordination_number": 6.09, "oxygen_bond_angstrom": 2.838, "share_of_its_oxygens_on_Si": 0.6, "share_of_its_oxygens_on_Hf": 0.6}}, "Si_O_Si_bridges": 43, "oxygens_on_one_Si": 9, "O_O_bonds": 0}, "structure_from_the_learned_potentials": {"cell_angstrom": [10.5, 10.5, 28.0], "elements": "O O O O O Si Si O Si Si Si O Si Si O O O Si O Si Si O O Si Si Si O O O O O Si O O O O O O O O Si O O O Si O O O O O O O O Si O O O Si Si O Si Si Si O Si O Si O O O O O Hf O O O Hf O Hf O O O O O O O Hf O O O Hf Hf O O O O Hf O O O O O O Hf Hf O Hf O Hf O O Hf O O Hf Hf O O Hf O Hf O Hf O Hf O Hf O O Hf O Hf O O Hf O O O O O O O Hf Hf O Ra Ra O Ra O Ra O", "tags": "10101100000011110010110100110001001100111010000101011100101101001011011021122222121211221221222121211111111222211122211221121112221212122121121111111111", "positions_angstrom": [[8.882, 7.473, 10.58], [6.463, 9.793, 5.27], [8.5, 5.642, 12.604], [7.145, 3.904, 5.65], [5.38, 1.975, 14.048], [9.19, 0.871, 8.985], [5.062, 9.721, 6.108], [4.737, 3.018, 6.194], [2.286, 0.317, 6.187], [1.471, 7.931, 7.456], [6.609, 5.971, 8.543], [3.157, 4.156, 7.924], [2.191, 4.166, 13.312], [9.279, 6.019, 11.258], [1.642, 8.257, 9.059], [3.458, 3.272, 12.818], [5.326, 6.929, 8.168], [5.747, 4.28, 6.385], [2.405, 5.478, 10.139], [3.699, 2.698, 7.383], [1.928, 6.4, 11.412], [4.455, 1.474, 11.393], [3.79, 0.089, 5.551], [4.144, 1.805, 13.009], [8.681, 3.822, 6.218], [6.807, 9.943, 8.537], [9.442, 10.001, 9.853], [4.365, 8.407, 9.894], [4.597, 8.189, 5.998], [6.177, 4.528, 7.936], [0.676, 4.201, 8.562], [3.61, 1.53, 9.974], [8.748, 3.639, 7.838], [8.982, 10.395, 5.33], [2.601, 5.676, 12.701], [6.433, 6.365, 10.144], [1.889, 9.407, 6.899], [8.011, 6.479, 7.822], [9.667, 2.22, 9.774], [7.536, 0.859, 8.88], [2.172, 4.153, 9.22], [4.516, 2.015, 8.602], [4.085, 6.365, 15.017], [9.978, 0.842, 7.547], [9.97, 1.032, 5.931], [5.452, 10.163, 7.647], [8.366, 7.775, 5.507], [2.473, 2.738, 10.02], [2.732, 6.909, 7.204], [8.434, 9.476, 12.329], [0.962, 0.732, 5.323], [1.086, 6.441, 15.445], [2.371, 7.982, 11.395], [5.721, 7.858, 10.601], [9.45, 2.54, 5.571], [2.49, 1.681, 7.061], [0.769, 3.68, 12.883], [7.912, 9.303, 5.848], [2.802, 8.864, 10.054], [6.876, 9.042, 9.968], [9.066, 6.73, 6.562], [8.571, 9.035, 10.842], [4.341, 6.862, 6.859], [4.889, 5.607, 5.954], [2.641, 5.848, 15.517], [9.337, 5.275, 5.88], [9.715, 3.723, 9.118], [2.885, 0.017, 9.925], [0.046, 7.358, 6.892], [0.341, 6.322, 11.615], [9.135, 4.807, 10.171], [7.828, 9.237, 7.482], [9.698, 9.514, 21.19], [1.392, 4.058, 18.174], [2.659, 5.915, 17.179], [0.311, 0.764, 20.911], [7.03, 7.763, 22.281], [5.878, 2.514, 22.721], [4.439, 2.512, 21.201], [3.07, 9.505, 22.663], [9.642, 9.383, 19.072], [0.626, 6.014, 22.727], [0.916, 2.141, 15.658], [5.879, 6.017, 22.721], [6.894, 7.076, 15.128], [1.356, 7.754, 18.262], [7.03, 4.264, 22.287], [3.069, 6.008, 22.675], [0.64, 9.822, 15.473], [0.312, 4.262, 20.914], [9.696, 2.514, 21.193], [3.424, 7.796, 18.412], [3.033, 0.762, 20.716], [5.559, 4.262, 20.905], [3.07, 2.504, 22.68], [3.829, 1.437, 16.554], [9.697, 6.014, 21.189], [1.359, 0.925, 18.23], [0.627, 2.511, 22.73], [9.586, 4.296, 16.961], [9.368, 2.573, 19.052], [4.106, 2.487, 19.062], [6.971, 2.846, 17.996], [2.168, 0.637, 15.475], [0.486, 6.057, 17.463], [4.92, 7.659, 17.135], [5.665, 2.618, 16.149], [5.56, 7.76, 20.895], [4.441, 6.01, 21.2], [3.036, 7.75, 20.715], [8.317, 2.517, 22.659], [8.257, 7.867, 18.563], [4.704, 4.235, 17.035], [2.648, 9.661, 17.053], [1.778, 7.759, 22.3], [1.777, 4.259, 22.306], [8.286, 4.264, 20.702], [7.163, 9.439, 18.192], [5.84, 6.006, 16.389], [8.286, 0.768, 20.701], [7.027, 0.764, 22.284], [9.603, 5.998, 19.046], [0.456, 9.479, 17.472], [8.318, 9.514, 22.651], [3.372, 4.319, 18.535], [6.61, 4.216, 15.337], [7.853, 0.848, 18.184], [3.034, 4.251, 20.722], [0.628, 9.511, 22.728], [4.443, 9.51, 21.193], [4.193, 6.036, 19.156], [1.779, 0.76, 22.302], [9.492, 0.76, 17.131], [0.314, 7.764, 20.906], [8.224, 4.316, 18.543], [5.879, 9.514, 22.714], [8.318, 6.018, 22.653], [6.756, 0.946, 16.428], [8.288, 7.762, 20.699], [4.245, 9.535, 19.1], [7.176, 6.036, 18.004], [5.557, 0.764, 20.899], [0.236, 2.491, 17.53], [3.335, 0.7, 18.477], [9.621, 7.748, 17.005], [5.726, 5.38, 12.938], [5.558, 9.338, 15.183], [5.706, 7.842, 12.162], [9.462, 7.88, 14.23], [2.455, 4.34, 14.919], [9.228, 3.286, 14.221], [3.131, 0.713, 13.713]]}, "structure_after_r2SCAN": {"cell_angstrom": [10.5, 10.5, 28.0], "elements": "O O O O O Si Si O Si Si Si O Si Si O O O Si O Si Si O O Si Si Si O O O O O Si O O O O O O O O Si O O O Si O O O O O O O O Si O O O Si Si O Si Si Si O Si O Si O O O O O Hf O O O Hf O Hf O O O O O O O Hf O O O Hf Hf O O O O Hf O O O O O O Hf Hf O Hf O Hf O O Hf O O Hf Hf O O Hf O Hf O Hf O Hf O Hf O O Hf O Hf O O Hf O O O O O O O Hf Hf O Ra Ra O Ra O Ra O", "tags": "10101100000011110010110100110001001100111010000101011100101101001011011021122222121211221221222121211111111222211122211221121112221212122121121111111111", "positions_angstrom": [[8.879, 7.512, 10.592], [6.463, 9.793, 5.27], [8.613, 5.627, 12.56], [7.145, 3.904, 5.65], [5.571, 2.106, 13.832], [9.184, 0.884, 8.985], [5.062, 9.721, 6.108], [4.737, 3.018, 6.194], [2.286, 0.317, 6.187], [1.471, 7.931, 7.456], [6.609, 5.971, 8.543], [3.157, 4.156, 7.924], [2.299, 4.204, 13.201], [9.343, 6.056, 11.229], [1.643, 8.28, 9.045], [3.552, 3.305, 12.665], [5.326, 6.929, 8.168], [5.747, 4.28, 6.385], [2.432, 5.53, 10.051], [3.699, 2.698, 7.383], [1.988, 6.436, 11.356], [4.569, 1.484, 11.276], [3.79, 0.089, 5.551], [4.291, 1.875, 12.884], [8.681, 3.822, 6.218], [6.807, 9.943, 8.537], [9.436, 10.019, 9.841], [4.378, 8.456, 9.812], [4.597, 8.189, 5.998], [6.177, 4.528, 7.936], [0.676, 4.201, 8.562], [3.618, 1.543, 9.957], [8.748, 3.639, 7.838], [8.982, 10.395, 5.33], [2.713, 5.717, 12.595], [6.437, 6.388, 10.128], [1.889, 9.407, 6.899], [8.011, 6.479, 7.822], [9.658, 2.238, 9.756], [7.534, 0.868, 8.847], [2.174, 4.166, 9.218], [4.516, 2.015, 8.602], [4.298, 6.432, 14.797], [9.978, 0.842, 7.547], [9.97, 1.032, 5.931], [5.452, 10.163, 7.647], [8.366, 7.775, 5.507], [2.478, 2.747, 9.999], [2.732, 6.909, 7.204], [8.377, 9.565, 12.3], [0.962, 0.732, 5.323], [1.323, 6.571, 15.221], [2.427, 8.022, 11.36], [5.706, 7.881, 10.572], [9.45, 2.54, 5.571], [2.49, 1.681, 7.061], [0.872, 3.769, 12.741], [7.912, 9.303, 5.848], [2.817, 8.898, 10.028], [6.877, 9.052, 9.941], [9.066, 6.73, 6.562], [8.551, 9.068, 10.845], [4.341, 6.862, 6.859], [4.889, 5.607, 5.954], [2.856, 5.941, 15.304], [9.337, 5.275, 5.88], [9.718, 3.744, 9.116], [2.871, 0.045, 9.899], [0.046, 7.358, 6.892], [0.401, 6.401, 11.51], [9.152, 4.885, 10.095], [7.828, 9.237, 7.482], [9.937, 9.654, 20.946], [1.628, 4.171, 17.928], [2.891, 6.036, 16.96], [0.55, 0.904, 20.666], [7.269, 7.903, 22.036], [6.117, 2.653, 22.476], [4.678, 2.652, 20.956], [3.309, 9.645, 22.418], [9.876, 9.52, 18.835], [0.865, 6.154, 22.482], [1.148, 2.228, 15.41], [6.118, 6.157, 22.476], [7.101, 7.116, 14.927], [1.586, 7.839, 18.049], [7.27, 4.404, 22.042], [3.308, 6.148, 22.43], [0.875, 9.879, 15.27], [0.551, 4.402, 20.669], [9.934, 2.654, 20.948], [3.671, 7.951, 18.142], [3.272, 0.902, 20.471], [5.798, 4.402, 20.66], [3.309, 2.644, 22.435], [4.066, 1.51, 16.338], [9.936, 6.154, 20.944], [1.607, 1.054, 17.94], [0.866, 2.651, 22.486], [9.801, 4.398, 16.713], [9.619, 2.711, 18.815], [4.338, 2.616, 18.825], [7.191, 2.941, 17.808], [2.376, 0.713, 15.307], [0.72, 6.162, 17.23], [5.145, 7.817, 16.86], [5.891, 2.705, 15.981], [5.799, 7.9, 20.65], [4.68, 6.15, 20.955], [3.275, 7.89, 20.47], [8.556, 2.657, 22.414], [8.484, 7.981, 18.334], [4.918, 4.34, 16.819], [2.869, 9.729, 16.884], [2.018, 7.899, 22.055], [2.016, 4.399, 22.062], [8.525, 4.404, 20.457], [7.41, 9.55, 17.966], [6.047, 6.134, 16.213], [8.525, 0.908, 20.456], [7.266, 0.904, 22.039], [9.845, 6.106, 18.811], [0.692, 9.553, 17.252], [8.556, 9.654, 22.406], [3.6, 4.458, 18.31], [6.853, 4.269, 15.175], [8.091, 0.95, 17.931], [3.273, 4.391, 20.478], [0.866, 9.651, 22.483], [4.682, 9.65, 20.948], [4.448, 6.176, 18.905], [2.018, 0.9, 22.057], [9.723, 0.902, 16.883], [0.553, 7.904, 20.661], [8.456, 4.427, 18.301], [6.118, 9.654, 22.469], [8.557, 6.157, 22.408], [7.027, 1.058, 16.174], [8.527, 7.901, 20.454], [4.496, 9.673, 18.87], [7.416, 6.162, 17.798], [5.796, 0.904, 20.654], [0.466, 2.617, 17.271], [3.569, 0.826, 18.258], [9.852, 7.852, 16.792], [5.875, 5.329, 12.864], [5.78, 9.402, 14.73], [5.671, 7.925, 12.118], [9.627, 7.892, 14.115], [2.631, 4.407, 14.787], [9.279, 3.199, 14.066], [3.33, 0.731, 13.545]]}, "run_times": ["melt and quench of 2 cells with the learned potential PET-MAD, 64 runs (152 atoms): 1,861 to 4,522 s each on 4 vCPUs (AMD EPYC, Intel Xeon).", "r²SCAN relaxation, 128 runs (152 atoms): 225 to 1,373 s each on 16 vCPUs (AMD EPYC, Intel Xeon).", "HSE06 single point, 4 runs (152 atoms): 377 to 443 s each on 16 vCPUs (AMD EPYC)."]}